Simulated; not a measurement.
{"formula": "Nb2NiPt9", "space_group": "P4/mmm", "property": "magnetocrystalline anisotropy and orbital moments", "method": {"name": "r²SCAN with spin–orbit coupling, in the projected form, by second variation, summed by tetrahedra", "program": "dft", "known_error": "On 20 ferromagnetic metals in our tests, given their measured structures and orders, it had the measured easy direction for 16 and the anisotropy constant within a factor of two for 10, but another order can reverse its sign. r²SCAN has no unique form for spins that can tilt. On 60 random magnets with small cells, in the DFT code but with smearing, older PAW data and coarser k-meshes, the spin–orbit part in its multicollinear form, which we trust less, differed from the projected form's by a median of 21%, and had the other sign for 6. In the projected form, second variation came within 10% of self-consistent runs for 56 of the 58 of those that had both."}, "notes": ["In the calculated order, spins are opposed in half of the Ni–Ni pairs at 3.95 Å and in all at 5.58 Å. The real crystal's pattern can be another.", "The anisotropy is for 0 K, and includes the dipolar energy. We haven't tested the orbital moments against measurements.", "The remaining notes are on the crystal's structure and ground state.", "r²SCAN can give a metal moments that are too large, or that the real one lacks, and can choose the wrong order."], "caution": "Some of these results are doubtful; see the notes after them.", "values": {"anisotropy_constant_MJ_per_m3": 0.15, "anisotropy_energy_meV_per_magnetic_atom": 0.17, "easy_axis": "b", "hard_axis": "c", "direction_is_clear_of_the_k_point_error": true, "orbital_moments_μB": {"spins along b": {"Ni": 0.066}, "spins along a": {"Ni": 0.052}}}, "structure": {"cell": {"a": 3.948, "c": 11.748}, "sites": [["Nb", "2g", 0, 0, 0.3228], ["Ni", "1a", 0, 0, 0], ["Pt", "1c", 0.5, 0.5, 0], ["Pt", "2e", 0, 0.5, 0.5], ["Pt", "2h", 0.5, 0.5, 0.3342], ["Pt", "4i", 0, 0.5, 0.1663]], "relaxed_in": "r²SCAN", "starting_structure": "a calculated one from the Alexandria database"}, "ground_state": {"method": "r²SCAN", "program": "dft", "energy_above_hull_meV_per_atom": 12, "magnetic_order": "antiferromagnetic"}, "notes_on_the_results": {"notes": ["Spin–orbit coupling is added to the collinear state by second variation. In r²SCAN the spin moments within atomic spheres are Ni ±1.10 μB.", "The easiest direction is b. Spins along a cost 0.167 meV per magnetic atom more, and along c, the hardest, 0.251. The barrier between the first two is K = 0.146 MJ/m³, to within about 0.067 from the k-points and how they are summed. The order has less symmetry than the crystal, and this is for the domain whose spins are reversed by the shortest step along b and kept by that along a.", "In meV per magnetic atom, the energy along a less that along b is made of +0.018 from spin–orbit coupling in second variation with smearing, +0.154 from removing the smearing and −0.005 from the dipolar fields between the atoms (without a sample's shape). Half the change in each element's spin–orbit energy is Nb −0.007, Ni +0.105, Pt −0.056. That splits what two elements cause together equally between them, and would add up to the first part if second order were exact. Here the shares add up to +0.043, which is far from it, so they are at best a rough guide to which element causes the anisotropy.", "Orbital moments are means over a site's atoms, projected on orthogonalised (Löwdin) atomic orbitals, in second variation, and positive where parallel to the atom's spin.", "The elements' parts add up to far more than the first part, as second order isn't enough, so second variation may be far off a self-consistent result.", "The dipolar part is summed over the spin density of the run without spin–orbit coupling. It leaves out each atom's field on itself, taking an atom to be all the points that lie nearest to it.", "In its projected form, r²SCAN sees the spin density only along the direction that is being tested, so a tilt of the spins away from that direction has no exchange field.", "The finest k-mesh has 1,440 points. The directions' energies are summed on it by tetrahedra, which have no smearing but converge more slowly with the k-mesh. The density, the spin and orbital moments and the elements' shares have a Gaussian smearing of 0.1 eV. The PAW data and the cutoff, of 627 eV, are the defaults of the DFT code."]}, "run_times": {"this_property": ["r²SCAN single point (24 atoms, 180 k-points, spin-polarised): 88 s on 16 vCPUs (Intel Xeon).", "NumPy and SciPy, dipolar sum over the spin density: 17 s on 16 vCPUs (Intel Xeon).", "r²SCAN single point with force-theorem magnetic anisotropy, continued from the converged state (24 atoms, 180 k-points, 1,440-point k-mesh for the non-self-consistent bands, spin-polarised): 23 min on 16 vCPUs (Intel Xeon).", "Together these used 6.5 vCPU-hours."]}}